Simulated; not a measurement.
{"formula": "PtGaTe4", "space_group": "C2/m", "property": "one free layer's structure and bands, and the energy to peel it off the crystal", "method": {"name": "r²SCAN+rVV10", "program": "our DFT code", "known_error": "In our tests its exfoliation energies lay within the wide scatter of measurements for three crystals and 35% under the one measurement for a fourth, and of gapless layers only graphene has been compared, whose work function it put 0.3 eV too low."}, "notes": ["Energies are for each Å² that the layer has in the crystal.", "The layer's values leave out spin–orbit coupling.", "The shortest contact between the crystal's layers is Te–Te.", "The layer was relaxed with about 14 Å of vacuum between its images, keeping its symmetry, and wasn't tested for distortions or unstable vibrations. Its cell is converged to about 0.3% by its stress, with any steps made between relaxations in fixed cells.", "The space group and the ground state are the bulk crystal's, as are the sizes of the errors in the later notes, though their warnings about the method hold for the layer too."], "caution": "Some of these results are doubtful; see the notes after them.", "values": {"exfoliation_energy_meV_per_Å2": 30.4, "exfoliation_energy_meV_per_atom": 143, "exfoliation_energy_without_relaxing_the_layer_meV_per_Å2": 42.1, "exfoliation_energy_from_a_better_stacking_meV_per_Å2": 33.0, "layer_band_gap_eV": 0.0, "layer_states_at_fermi_level_per_eV_per_atom": 0.28, "layer_work_function_eV": 5.15, "layer_magnetic_order": "none", "layer_thickness_between_outermost_nuclei_Å": 3.34, "layer_strain_when_freed_percent": {"least": -8.7, "greatest": -1.0}, "layer_spacing_in_the_crystal_Å": 5.48, "shortest_contact_between_layers_Å": 3.36}, "structure": {"free_layer": {"layer_group_in_its_standard_setting": "p2/m11", "cell": {"a": 3.71, "b": 6.899, "gamma": 90.0}, "columns": ["element", "x", "y", "height_Å"], "atoms": [["Pt", 0.0, 0.0, 0.0], ["Ga", 0.5, 0.5, 0.0], ["Te", 0.0, 0.3038, -1.669], ["Te", 0.5, 0.8276, -1.509], ["Te", 0.5, 0.1724, 1.509], ["Te", 0.0, 0.6962, 1.669]], "relaxed_in": "r²SCAN+rVV10"}, "bulk_crystal": {"cell": {"a": 12.993, "b": 4.062, "c": 6.966, "beta": 122.46}, "sites": [["Pt", "2a", 0, 0, 0], ["Ga", "2d", 0, 0.5, 0.5], ["Te", "4i", 0.1369, 0, 0.8139], ["Te", "4i", 0.3705, 0, 0.7144]], "relaxed_in": "r²SCAN+rVV10", "starting_structure": "a calculated one from the Alexandria database"}}, "ground_state": {"method": "r²SCAN+rVV10", "program": "our DFT code", "energy_above_hull_meV_per_atom": 75, "magnetic_order": "none"}, "repeats": [{"of": "the peeling of one layer", "report": ["VASP repeated the free layer in r²SCAN+rVV10, with its atoms where our DFT code left them, and our DFT code's figures are in brackets: it has no gap either, its highest filled level lies 5.15 eV below the vacuum's (5.15) and the exfoliation energy is 29.8 meV/Å² (30.4)."]}], "notes_on_the_results": {"notes": ["By an estimate from runs of rigid layers, the crystal would gain 2.6 meV/Å² by sliding its layers to another stacking."]}, "run_times": {"this_property": ["Our DFT code, r²SCAN+rVV10 single point, 12 runs (6 atoms): from 16 s (112 k-points, spin-polarised, cell with vacuum) to 26 s (1,344 k-points) on 16 vCPUs (AMD EPYC), summing to 4.7 min.", "Our DFT code, r²SCAN+rVV10 single point, 2 runs (6 atoms, cell with vacuum): 23 s (120 k-points) and 25 s (112 k-points) on 4 vCPUs (AMD EPYC).", "Our DFT code, r²SCAN+rVV10 relaxation in a fixed cell, 10 runs (6 atoms, 112 k-points, cell with vacuum): from 12 s (4 steps) to 41 s (spin-polarised, 6 steps) on 16 vCPUs (AMD EPYC), summing to 3.2 min.", "Our DFT code, r²SCAN+rVV10 single point with band energies (6 atoms, 120 k-points, bands at 176 k-points, cell with vacuum): 16 s on 16 vCPUs (AMD EPYC).", "Together these used 2.2 vCPU-hours."]}}